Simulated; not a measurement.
{"material": "amorphous Al₀.₇B₀.₃O₁.₂₉N₀.₁₄ on GaN", "family": "amorphous insulators on GaN and silicon carbide", "design": {"channel": "GaN", "host": "Al", "guest": "B", "share": 0.3, "nitrogen": 0.1}, "what": "one periodic stack of amorphous Al₀.₇B₀.₃O₁.₂₉N₀.₁₄ and GaN(0001), with two interfaces", "formula": "Al40Ga120B17H18N129O81", "method": "Quenched from the melt with the learned potential PET-MAD, and partly relaxed in r²SCAN with the channel's inner planes held. The barriers use this stack's line-up, HSE06 edges for the channel, and dielectric-dependent PBE0 edges for the vibrating glass. The channel is two mirrored halves, whose backs are capped with hydrogen and face each other across a gap.", "check_against_measurements": {"summary": "Barriers for holes were compared with 18 photoemission values from three groups, mostly of simple oxides on GaN. A change of insulator within one group's values was 0.63 eV off, against 1.03 eV for predicting no change, but among the metal oxides alone it was hardly better than predicting no change. Barriers for electrons failed the same check (1.6 eV off, no better than no change), and oxynitrides, the interface's own dipole and the other properties are unchecked.", "properties": {"barrier for holes": {"bar": "missed, with an error in a change of 0.63 eV, where 0.5 was allowed and predicting no change gives 1.03", "least_change_taken_as_resolved": "0.65 eV"}}, "failed": {"barrier for electrons": "an error in a change of 1.63 eV, against a bar of 0.50 and 1.60 for predicting no change"}}, "known_limit": "Against 12 measured cases on GaN and SiC, ten of this method's conduction edges were within about 0.8 eV, as often high as low. MgO's was about 3 eV too low, and that of an oxide of Al and Ti 1.5 eV too high. So a change in the barrier for electrons between insulators was no better than predicting none.", "caveats": ["By our own rule, a cell is partly crystallised if its cations' strongest Bragg peak is over half a perfect crystal's. Glassy ones have 0.15 to 0.4 of it, and some lie between.", "The hybrid's gaps of these glasses can miss those of real films by about 2 eV either way. Silica's is 9.9 eV against a measured 8.9 (Afanas'ev and Stesmans, 2000), and MgO's barriers on GaN are 2.3 eV for holes and 0.1 for electrons, against a measured 1.2 and 2.8 (Supardan and colleagues, 2019)."], "against_photoemission": "This very pair wasn't compared. In the check's Al₂O₃ on GaN, the insulator's conduction edge over the channel's valence edge is 0.13 eV above the median of 3 series of measurements (whose values span 0.8 eV), and the barrier for holes is within 0.1 eV of the median of 2 series of measurements (whose values span 0.8 eV). Nitrogen moves the valence edge, and this design may miss by another amount.", "quench_ps": 13.8, "partly_crystallised": false, "strongest_bragg_peak_of_the_cations": 0.157, "barriers_ev": {"electrons": 2.916, "holes": 1.252}, "r2scan_gap_at_one_k_point_ev": 0.903, "largest_force_left_ev_angstrom": 0.244, "structure_from_learned_potential": {"lattice_angstrom": [[9.567, 5.524, 0.0], [-9.567, 5.524, 0.0], [0.0, 0.0, 46.408]], "sites_fractional": [["Ga", 0.985, 0.4887, 0.6012], ["Ga", 0.1602, 0.8337, 0.6038], ["Ga", 0.995, 0.9925, 0.6012], ["Ga", 0.1694, 0.3355, 0.6047], ["Ga", 0.3283, 0.6666, 0.6057], ["Ga", 0.3334, 0.1701, 0.6042], ["Ga", 0.5055, 0.5158, 0.605], ["Ga", 0.6667, 0.8349, 0.6052], ["Ga", 0.4963, 0.9982, 0.6078], ["Ga", 0.6829, 0.345, 0.6096], ["Ga", 0.8222, 0.6538, 0.601], ["Ga", 0.8372, 0.1658, 0.6028], ["N", 0.1592, 0.6634, 0.5918], ["N", 0.3337, 0.0022, 0.5921], ["N", 0.1648, 0.1655, 0.5917], ["N", 0.3327, 0.5029, 0.5913], ["N", 0.4971, 0.8332, 0.5929], ["N", 0.5021, 0.3401, 0.5935], ["N", 0.6691, 0.6739, 0.589], ["N", 0.8305, 0.9968, 0.5893], ["N", 0.6638, 0.1642, 0.5934], ["N", 0.8305, 0.4998, 0.5866], ["N", 0.9915, 0.8243, 0.5891], ["N", 0.0059, 0.3318, 0.5894], ["Ga", 0.1657, 0.6661, 0.549], ["Ga", 0.3344, 0.0007, 0.5491], ["Ga", 0.1671, 0.1674, 0.5485], ["Ga", 0.3336, 0.5006, 0.5489], ["Ga", 0.4999, 0.8338, 0.5495], ["Ga", 0.5021, 0.3354, 0.5502], ["Ga", 0.667, 0.6678, 0.5477], ["Ga", 0.8321, 0.999, 0.5479], ["Ga", 0.6655, 0.167, 0.5501], ["Ga", 0.8323, 0.4993, 0.5465], ["Ga", 0.9987, 0.8313, 0.5476], ["Ga", 0.0011, 0.333, 0.5478], ["N", 0.0, 0.5, 0.5348], ["N", 0.1667, 0.8333, 0.5348], ["N", 0.0, 0.0, 0.5348], ["N", 0.1667, 0.3333, 0.5348], ["N", 0.3333, 0.6667, 0.5348], ["N", 0.3333, 0.1667, 0.5348], ["N", 0.5, 0.5, 0.5348], ["N", 0.6667, 0.8333, 0.5348], ["N", 0.5, 0.0, 0.5348], ["N", 0.6667, 0.3333, 0.5348], ["N", 0.8333, 0.6667, 0.5348], ["N", 0.8333, 0.1667, 0.5348], ["Ga", 0.0, 0.5, 0.4927], ["Ga", 0.1667, 0.8333, 0.4927], ["Ga", 0.0, 0.0, 0.4927], ["Ga", 0.1667, 0.3333, 0.4927], ["Ga", 0.3333, 0.6667, 0.4927], ["Ga", 0.3333, 0.1667, 0.4927], ["Ga", 0.5, 0.5, 0.4927], ["Ga", 0.6667, 0.8333, 0.4927], ["Ga", 0.5, 0.0, 0.4927], ["Ga", 0.6667, 0.3333, 0.4927], ["Ga", 0.8333, 0.6667, 0.4927], ["Ga", 0.8333, 0.1667, 0.4927], ["N", 0.1667, 0.6667, 0.4789], ["N", 0.3333, 1.0, 0.4789], ["N", 0.1667, 0.1667, 0.4789], ["N", 0.3333, 0.5, 0.4789], ["N", 0.5, 0.8333, 0.4789], ["N", 0.5, 0.3333, 0.4789], ["N", 0.6667, 0.6667, 0.4789], ["N", 0.8333, 1.0, 0.4789], ["N", 0.6667, 0.1667, 0.4789], ["N", 0.8333, 0.5, 0.4789], ["N", 0.0, 0.8333, 0.4789], ["N", 1.0, 0.3333, 0.4789], ["Ga", 0.1667, 0.6667, 0.4367], ["Ga", 0.3333, 1.0, 0.4367], ["Ga", 0.1667, 0.1667, 0.4367], ["Ga", 0.3333, 0.5, 0.4367], ["Ga", 0.5, 0.8333, 0.4367], ["Ga", 0.5, 0.3333, 0.4367], ["Ga", 0.6667, 0.6667, 0.4367], ["Ga", 0.8333, 1.0, 0.4367], ["Ga", 0.6667, 0.1667, 0.4367], ["Ga", 0.8333, 0.5, 0.4367], ["Ga", 0.0, 0.8333, 0.4367], ["Ga", 1.0, 0.3333, 0.4367], ["N", 0.0, 0.5, 0.4229], ["N", 0.1667, 0.8333, 0.4229], ["N", 0.0, 0.0, 0.4229], ["N", 0.1667, 0.3333, 0.4229], ["N", 0.3333, 0.6667, 0.4229], ["N", 0.3333, 0.1667, 0.4229], ["N", 0.5, 0.5, 0.4229], ["N", 0.6667, 0.8333, 0.4229], ["N", 0.5, 0.0, 0.4229], ["N", 0.6667, 0.3333, 0.4229], ["N", 0.8333, 0.6667, 0.4229], ["N", 0.8333, 0.1667, 0.4229], ["Ga", 0.0, 0.5, 0.3807], ["Ga", 0.1667, 0.8333, 0.3807], ["Ga", 0.0, 0.0, 0.3807], ["Ga", 0.1667, 0.3333, 0.3807], ["Ga", 0.3333, 0.6667, 0.3807], ["Ga", 0.3333, 0.1667, 0.3807], ["Ga", 0.5, 0.5, 0.3807], ["Ga", 0.6667, 0.8333, 0.3807], ["Ga", 0.5, 0.0, 0.3807], ["Ga", 0.6667, 0.3333, 0.3807], ["Ga", 0.8333, 0.6667, 0.3807], ["Ga", 0.8333, 0.1667, 0.3807], ["N", 0.1667, 0.6667, 0.3669], ["N", 0.3333, 1.0, 0.3669], ["N", 0.1667, 0.1667, 0.3669], ["N", 0.3333, 0.5, 0.3669], ["N", 0.5, 0.8333, 0.3669], ["N", 0.5, 0.3333, 0.3669], ["N", 0.6667, 0.6667, 0.3669], ["N", 0.8333, 1.0, 0.3669], ["N", 0.6667, 0.1667, 0.3669], ["N", 0.8333, 0.5, 0.3669], ["N", 0.0, 0.8333, 0.3669], ["N", 1.0, 0.3333, 0.3669], ["H", 0.3333, 1.0, 0.345], ["H", 0.1667, 0.1667, 0.345], ["H", 0.3333, 0.5, 0.345], ["H", 0.5, 0.8333, 0.345], ["H", 0.6667, 0.6667, 0.345], ["H", 0.6667, 0.1667, 0.345], ["H", 0.8333, 0.5, 0.345], ["H", 0.0, 0.8333, 0.345], ["H", 1.0, 0.3333, 0.345], ["Ga", 0.0062, 0.5052, 0.0009], ["Ga", 0.1674, 0.8386, 0.0012], ["Ga", 0.9996, 0.0019, 0.0002], ["Ga", 0.1641, 0.3303, 0.999], ["Ga", 0.3289, 0.6651, 0.0028], ["Ga", 0.338, 0.1733, 0.0009], ["Ga", 0.5034, 0.5004, 0.0003], ["Ga", 0.6634, 0.8311, 0.0023], ["Ga", 0.497, 0.0002, 0.0009], ["Ga", 0.6739, 0.3338, 0.9992], ["Ga", 0.8312, 0.6684, 0.0006], ["Ga", 0.8368, 0.1719, 0.999], ["N", 0.1684, 0.6745, 0.0154], ["N", 0.3341, 0.0044, 0.0143], ["N", 0.1681, 0.1651, 0.0141], ["N", 0.3339, 0.4983, 0.0129], ["N", 0.4972, 0.8341, 0.0145], ["N", 0.5059, 0.3361, 0.0141], ["N", 0.6661, 0.6662, 0.0151], ["N", 0.8318, 0.0011, 0.0131], ["N", 0.6669, 0.1642, 0.0132], ["N", 0.837, 0.5037, 0.013], ["N", 0.9984, 0.8344, 0.0139], ["N", 0.0013, 0.3361, 0.0144], ["Ga", 0.1665, 0.6677, 0.0568], ["Ga", 0.3335, 0.0007, 0.0563], ["Ga", 0.167, 0.1665, 0.0559], ["Ga", 0.3333, 0.4988, 0.0557], ["Ga", 0.4996, 0.8338, 0.0565], ["Ga", 0.5011, 0.3337, 0.056], ["Ga", 0.6666, 0.6661, 0.0566], ["Ga", 0.8336, 0.0008, 0.0557], ["Ga", 0.6672, 0.1666, 0.0556], ["Ga", 0.8338, 0.5004, 0.0556], ["Ga", 0.9997, 0.8336, 0.056], ["Ga", 0.0003, 0.3335, 0.0559], ["N", 0.0, 0.5, 0.0698], ["N", 0.1667, 0.8333, 0.0698], ["N", 0.0, 0.0, 0.0698], ["N", 0.1667, 0.3333, 0.0698], ["N", 0.3333, 0.6667, 0.0698], ["N", 0.3333, 0.1667, 0.0698], ["N", 0.5, 0.5, 0.0698], ["N", 0.6667, 0.8333, 0.0698], ["N", 0.5, 0.0, 0.0698], ["N", 0.6667, 0.3333, 0.0698], ["N", 0.8333, 0.6667, 0.0698], ["N", 0.8333, 0.1667, 0.0698], ["Ga", 0.0, 0.5, 0.1119], ["Ga", 0.1667, 0.8333, 0.1119], ["Ga", 0.0, 0.0, 0.1119], ["Ga", 0.1667, 0.3333, 0.1119], ["Ga", 0.3333, 0.6667, 0.1119], ["Ga", 0.3333, 0.1667, 0.1119], ["Ga", 0.5, 0.5, 0.1119], ["Ga", 0.6667, 0.8333, 0.1119], ["Ga", 0.5, 0.0, 0.1119], ["Ga", 0.6667, 0.3333, 0.1119], ["Ga", 0.8333, 0.6667, 0.1119], ["Ga", 0.8333, 0.1667, 0.1119], ["N", 0.1667, 0.6667, 0.1257], ["N", 0.3333, 1.0, 0.1257], ["N", 0.1667, 0.1667, 0.1257], ["N", 0.3333, 0.5, 0.1257], ["N", 0.5, 0.8333, 0.1257], ["N", 0.5, 0.3333, 0.1257], ["N", 0.6667, 0.6667, 0.1257], ["N", 0.8333, 1.0, 0.1257], ["N", 0.6667, 0.1667, 0.1257], ["N", 0.8333, 0.5, 0.1257], ["N", 0.0, 0.8333, 0.1257], ["N", 1.0, 0.3333, 0.1257], ["Ga", 0.1667, 0.6667, 0.1679], ["Ga", 0.3333, 1.0, 0.1679], ["Ga", 0.1667, 0.1667, 0.1679], ["Ga", 0.3333, 0.5, 0.1679], ["Ga", 0.5, 0.8333, 0.1679], ["Ga", 0.5, 0.3333, 0.1679], ["Ga", 0.6667, 0.6667, 0.1679], ["Ga", 0.8333, 1.0, 0.1679], ["Ga", 0.6667, 0.1667, 0.1679], ["Ga", 0.8333, 0.5, 0.1679], ["Ga", 0.0, 0.8333, 0.1679], ["Ga", 1.0, 0.3333, 0.1679], ["N", 0.0, 0.5, 0.1817], ["N", 0.1667, 0.8333, 0.1817], ["N", 0.0, 0.0, 0.1817], ["N", 0.1667, 0.3333, 0.1817], ["N", 0.3333, 0.6667, 0.1817], ["N", 0.3333, 0.1667, 0.1817], ["N", 0.5, 0.5, 0.1817], ["N", 0.6667, 0.8333, 0.1817], ["N", 0.5, 0.0, 0.1817], ["N", 0.6667, 0.3333, 0.1817], ["N", 0.8333, 0.6667, 0.1817], ["N", 0.8333, 0.1667, 0.1817], ["Ga", 0.0, 0.5, 0.2239], ["Ga", 0.1667, 0.8333, 0.2239], ["Ga", 0.0, 0.0, 0.2239], ["Ga", 0.1667, 0.3333, 0.2239], ["Ga", 0.3333, 0.6667, 0.2239], ["Ga", 0.3333, 0.1667, 0.2239], ["Ga", 0.5, 0.5, 0.2239], ["Ga", 0.6667, 0.8333, 0.2239], ["Ga", 0.5, 0.0, 0.2239], ["Ga", 0.6667, 0.3333, 0.2239], ["Ga", 0.8333, 0.6667, 0.2239], ["Ga", 0.8333, 0.1667, 0.2239], ["N", 0.1667, 0.6667, 0.2376], ["N", 0.3333, 1.0, 0.2376], ["N", 0.1667, 0.1667, 0.2376], ["N", 0.3333, 0.5, 0.2376], ["N", 0.5, 0.8333, 0.2376], ["N", 0.5, 0.3333, 0.2376], ["N", 0.6667, 0.6667, 0.2376], ["N", 0.8333, 1.0, 0.2376], ["N", 0.6667, 0.1667, 0.2376], ["N", 0.8333, 0.5, 0.2376], ["N", 0.0, 0.8333, 0.2376], ["N", 1.0, 0.3333, 0.2376], ["H", 0.3333, 1.0, 0.2596], ["H", 0.1667, 0.1667, 0.2596], ["H", 0.3333, 0.5, 0.2596], ["H", 0.5, 0.8333, 0.2596], ["H", 0.6667, 0.6667, 0.2596], ["H", 0.6667, 0.1667, 0.2596], ["H", 0.8333, 0.5, 0.2596], ["H", 0.0, 0.8333, 0.2596], ["H", 1.0, 0.3333, 0.2596], ["O", 0.8581, 0.3779, 0.6308], ["Al", 0.556, 0.1092, 0.6717], ["Al", 0.1207, 0.0272, 0.8479], ["O", 0.3697, 0.9978, 0.7642], ["Al", 0.2168, 0.2566, 0.6717], ["O", 0.0236, 0.4313, 0.6766], ["O", 0.284, 0.8061, 0.8975], ["O", 0.7497, 0.9863, 0.8131], ["B", 0.0192, 0.3817, 0.8101], ["O", 0.9016, 0.1374, 0.9117], ["O", 0.1551, 0.4089, 0.8109], ["O", 0.5037, 0.4767, 0.853], ["O", 0.8587, 0.3688, 0.8998], ["O", 0.5308, 0.6694, 0.7989], ["Al", 0.5904, 0.6059, 0.8251], ["B", 0.3582, 0.9148, 0.7868], ["O", 0.2259, 0.838, 0.7999], ["O", 0.5321, 0.4044, 0.6692], ["Al", 0.5348, 0.5011, 0.8913], ["B", 0.6136, 0.7948, 0.8981], ["O", 0.2934, 0.5433, 0.6956], ["O", 0.9506, 0.3967, 0.8323], ["Al", 0.632, 0.9557, 0.7855], ["O", 0.647, 0.1395, 0.9103], ["O", 0.7553, 0.7477, 0.8384], ["O", 0.0135, 0.0056, 0.7419], ["B", 0.3247, 0.1953, 0.7176], ["B", 0.6458, 0.7144, 0.6553], ["Al", 0.3958, 0.4106, 0.7418], ["O", 0.3107, 0.6656, 0.9619], ["Al", 0.5124, 0.1465, 0.7515], ["O", 0.1648, 0.8856, 0.9615], ["O", 0.6254, 0.2908, 0.7742], ["O", 0.2577, 0.1896, 0.8626], ["N", 0.7357, 0.1905, 0.6801], ["O", 0.1325, 0.1566, 0.9116], ["B", 0.1745, 0.5661, 0.9495], ["Al", 0.9852, 0.6349, 0.7455], ["Al", 0.5632, 0.6691, 0.763], ["Al", 0.6599, 0.6706, 0.945], ["O", 0.0487, 0.1356, 0.6819], ["O", 0.4719, 0.02, 0.864], ["Al", 0.9949, 0.8446, 0.9458], ["O", 0.4483, 0.955, 0.9608], ["Al", 0.5869, 0.9876, 0.8884], ["O", 0.6617, 0.2495, 0.8567], ["O", 0.0803, 0.5414, 0.7393], ["Al", 0.0143, 0.7221, 0.8813], ["O", 0.0721, 0.8242, 0.7413], ["O", 0.2763, 0.0748, 0.7042], ["O", 0.4502, 0.5959, 0.732], ["N", 0.1281, 0.9965, 0.8088], ["O", 0.4467, 0.1794, 0.8328], ["Al", 0.1695, 0.8909, 0.705], ["N", 0.4992, 0.782, 0.6963], ["Al", 0.8173, 0.2248, 0.9262], ["Al", 0.3124, 0.2246, 0.9015], ["O", 0.8902, 0.148, 0.6406], ["N", 0.0134, 0.857, 0.6844], ["O", 0.0834, 0.3459, 0.8764], ["O", 0.3866, 0.1842, 0.9608], ["O", 0.8361, 0.7644, 0.733], ["O", 0.8282, 0.7128, 0.9611], ["Al", 0.3314, 0.0127, 0.9465], ["Al", 0.0213, 0.1564, 0.9425], ["O", 0.7147, 0.5166, 0.6344], ["B", 0.1155, 0.855, 0.8046], ["Al", 0.7848, 0.2874, 0.7655], ["Al", 0.842, 0.6485, 0.8294], ["O", 0.8635, 0.185, 0.96], ["O", 0.8728, 0.5968, 0.8621], ["O", 0.9837, 0.9552, 0.6405], ["O", 0.1024, 0.1944, 0.7873], ["Al", 0.6825, 0.4679, 0.7764], ["O", 0.6771, 0.8976, 0.873], ["O", 0.8564, 0.5298, 0.7689], ["O", 0.7136, 0.8565, 0.6468], ["O", 0.9678, 0.0356, 0.8572], ["O", 0.5698, 0.5099, 0.7583], ["O", 0.1477, 0.8716, 0.6414], ["O", 0.8124, 0.9875, 0.7008], ["B", 0.9686, 0.8682, 0.7392], ["Al", 0.9789, 0.4317, 0.8692], ["Al", 0.9577, 0.4536, 0.7098], ["O", 0.1743, 0.5118, 0.9242], ["B", 0.6525, 0.5229, 0.6595], ["O", 0.6417, 0.8494, 0.7544], ["N", 0.6331, 0.6786, 0.9061], ["Al", 0.093, 0.3977, 0.7541], ["O", 0.0551, 0.5363, 0.9631], ["B", 0.0498, 0.8899, 0.6553], ["O", 0.153, 0.2953, 0.9615], ["B", 0.5312, 0.1545, 0.849], ["O", 0.9557, 0.3423, 0.7823], ["O", 0.2867, 0.6664, 0.6454], ["O", 0.4741, 0.9588, 0.6497], ["O", 0.2573, 0.4096, 0.7646], ["N", 0.5362, 0.845, 0.9128], ["Al", 0.6749, 0.3005, 0.8926], ["O", 0.1969, 0.3686, 0.6462], ["O", 0.9164, 0.5913, 0.7086], ["O", 0.0241, 0.2718, 0.7283], ["O", 0.3172, 0.6244, 0.876], ["O", 0.4031, 0.2424, 0.7423], ["Al", 0.7866, 0.9195, 0.8425], ["O", 0.6828, 0.3282, 0.9599], ["Al", 0.857, 0.7076, 0.6977], ["O", 0.3528, 0.4062, 0.9017], ["O", 0.2629, 0.8149, 0.695], ["O", 0.3253, 0.2176, 0.648], ["Al", 0.544, 0.3413, 0.9461], ["O", 0.6035, 0.7778, 0.9643], ["B", 0.2251, 0.3512, 0.7944], ["O", 0.6704, 0.1012, 0.7634], ["O", 0.1421, 0.8927, 0.8629], ["Al", 0.1991, 0.5097, 0.6649], ["O", 0.6871, 0.5271, 0.8114], ["Al", 0.4723, 0.8115, 0.948], ["O", 0.9879, 0.9946, 0.9594], ["O", 0.4609, 0.8959, 0.7971], ["Al", 0.3776, 0.8053, 0.672], ["N", 0.5447, 0.3465, 0.906], ["O", 0.5375, 0.2186, 0.6452], ["Al", 0.6517, 0.8886, 0.7176], ["Al", 0.9799, 0.108, 0.7177], ["O", 0.9879, 0.7454, 0.8088], ["O", 0.529, 0.6274, 0.6388], ["Al", 0.3031, 0.9524, 0.8809], ["O", 0.5543, 0.1404, 0.7123], ["Al", 0.8825, 0.0092, 0.6631], ["O", 0.3051, 0.3045, 0.7067], ["N", 0.8023, 0.3199, 0.727], ["B", 0.4661, 0.282, 0.6544], ["B", 0.7079, 0.2236, 0.7079], ["Al", 0.3944, 0.3042, 0.8372], ["O", 0.0972, 0.6146, 0.8772], ["B", 0.1126, 0.0899, 0.794], ["Al", 0.8832, 0.2869, 0.6583], ["N", 0.7039, 0.6542, 0.6745], ["O", 0.3362, 0.3457, 0.8069], ["B", 0.2409, 0.6825, 0.8836], ["O", 0.5489, 0.4972, 0.9606], ["B", 0.4146, 0.6439, 0.7075], ["Al", 0.2393, 0.4673, 0.8951], ["O", 0.9948, 0.7941, 0.9117], ["O", 0.3218, 0.0624, 0.9102], ["Al", 0.023, 0.168, 0.8846]]}, "structure_after_r2scan": {"lattice_angstrom": [[9.567, 5.524, 0.0], [-9.567, 5.524, 0.0], [0.0, 0.0, 46.408]], "sites_fractional": [["Ga", 0.9896, 0.4919, 0.6002], ["Ga", 0.1695, 0.8425, 0.6042], ["Ga", 0.9988, 0.9967, 0.602], ["Ga", 0.17, 0.3364, 0.6044], ["Ga", 0.334, 0.6683, 0.606], ["Ga", 0.3338, 0.1624, 0.6076], ["Ga", 0.5061, 0.5125, 0.6051], ["Ga", 0.6698, 0.8355, 0.6049], ["Ga", 0.5026, 0.9996, 0.6085], ["Ga", 0.6857, 0.3495, 0.6074], ["Ga", 0.8239, 0.6549, 0.601], ["Ga", 0.8394, 0.1698, 0.6028], ["N", 0.1638, 0.6678, 0.5925], ["N", 0.343, 0.0033, 0.5911], ["N", 0.1695, 0.1669, 0.5922], ["N", 0.3347, 0.5039, 0.5911], ["N", 0.5011, 0.8347, 0.5926], ["N", 0.5005, 0.3359, 0.5934], ["N", 0.6704, 0.6735, 0.5888], ["N", 0.8337, 0.9997, 0.5895], ["N", 0.6665, 0.1676, 0.5933], ["N", 0.8343, 0.5035, 0.5856], ["N", 0.9952, 0.8267, 0.5902], ["N", 0.0069, 0.3326, 0.5884], ["Ga", 0.1665, 0.6673, 0.5493], ["Ga", 0.3361, 0.0018, 0.5492], ["Ga", 0.1685, 0.1677, 0.5492], ["Ga", 0.3338, 0.5007, 0.549], ["Ga", 0.5003, 0.8343, 0.5497], ["Ga", 0.5003, 0.3338, 0.5506], ["Ga", 0.6669, 0.6676, 0.5477], ["Ga", 0.8327, 0.9995, 0.5481], ["Ga", 0.6653, 0.167, 0.5501], ["Ga", 0.8324, 0.4998, 0.5459], ["Ga", 0.999, 0.8314, 0.5482], ["Ga", 0.0011, 0.3326, 0.5475], ["N", 0.0, 0.5, 0.5348], ["N", 0.1667, 0.8333, 0.5348], ["N", 0.0, 0.0, 0.5348], ["N", 0.1667, 0.3333, 0.5348], ["N", 0.3333, 0.6667, 0.5348], ["N", 0.3333, 0.1667, 0.5348], ["N", 0.5, 0.5, 0.5348], ["N", 0.6667, 0.8333, 0.5348], ["N", 0.5, 0.0, 0.5348], ["N", 0.6667, 0.3333, 0.5348], ["N", 0.8333, 0.6667, 0.5348], ["N", 0.8333, 0.1667, 0.5348], ["Ga", 0.0, 0.5, 0.4927], ["Ga", 0.1667, 0.8333, 0.4927], ["Ga", 0.0, 0.0, 0.4927], ["Ga", 0.1667, 0.3333, 0.4927], ["Ga", 0.3333, 0.6667, 0.4927], ["Ga", 0.3333, 0.1667, 0.4927], ["Ga", 0.5, 0.5, 0.4927], ["Ga", 0.6667, 0.8333, 0.4927], ["Ga", 0.5, 0.0, 0.4927], ["Ga", 0.6667, 0.3333, 0.4927], ["Ga", 0.8333, 0.6667, 0.4927], ["Ga", 0.8333, 0.1667, 0.4927], ["N", 0.1667, 0.6667, 0.4789], ["N", 0.3333, 1.0, 0.4789], ["N", 0.1667, 0.1667, 0.4789], ["N", 0.3333, 0.5, 0.4789], ["N", 0.5, 0.8333, 0.4789], ["N", 0.5, 0.3333, 0.4789], ["N", 0.6667, 0.6667, 0.4789], ["N", 0.8333, 1.0, 0.4789], ["N", 0.6667, 0.1667, 0.4789], ["N", 0.8333, 0.5, 0.4789], ["N", 0.0, 0.8333, 0.4789], ["N", 1.0, 0.3333, 0.4789], ["Ga", 0.1667, 0.6667, 0.4367], ["Ga", 0.3333, 1.0, 0.4367], ["Ga", 0.1667, 0.1667, 0.4367], ["Ga", 0.3333, 0.5, 0.4367], ["Ga", 0.5, 0.8333, 0.4367], ["Ga", 0.5, 0.3333, 0.4367], ["Ga", 0.6667, 0.6667, 0.4367], ["Ga", 0.8333, 1.0, 0.4367], ["Ga", 0.6667, 0.1667, 0.4367], ["Ga", 0.8333, 0.5, 0.4367], ["Ga", 0.0, 0.8333, 0.4367], ["Ga", 1.0, 0.3333, 0.4367], ["N", 0.0, 0.5, 0.4229], ["N", 0.1667, 0.8333, 0.4229], ["N", 0.0, 0.0, 0.4229], ["N", 0.1667, 0.3333, 0.4229], ["N", 0.3333, 0.6667, 0.4229], ["N", 0.3333, 0.1667, 0.4229], ["N", 0.5, 0.5, 0.4229], ["N", 0.6667, 0.8333, 0.4229], ["N", 0.5, 0.0, 0.4229], ["N", 0.6667, 0.3333, 0.4229], ["N", 0.8333, 0.6667, 0.4229], ["N", 0.8333, 0.1667, 0.4229], ["Ga", 0.0, 0.5, 0.3807], ["Ga", 0.1667, 0.8333, 0.3807], ["Ga", 0.0, 0.0, 0.3807], ["Ga", 0.1667, 0.3333, 0.3807], ["Ga", 0.3333, 0.6667, 0.3807], ["Ga", 0.3333, 0.1667, 0.3807], ["Ga", 0.5, 0.5, 0.3807], ["Ga", 0.6667, 0.8333, 0.3807], ["Ga", 0.5, 0.0, 0.3807], ["Ga", 0.6667, 0.3333, 0.3807], ["Ga", 0.8333, 0.6667, 0.3807], ["Ga", 0.8333, 0.1667, 0.3807], ["N", 0.1667, 0.6667, 0.3669], ["N", 0.3333, 1.0, 0.3669], ["N", 0.1667, 0.1667, 0.3669], ["N", 0.3333, 0.5, 0.3669], ["N", 0.5, 0.8333, 0.3669], ["N", 0.5, 0.3333, 0.3669], ["N", 0.6667, 0.6667, 0.3669], ["N", 0.8333, 1.0, 0.3669], ["N", 0.6667, 0.1667, 0.3669], ["N", 0.8333, 0.5, 0.3669], ["N", 0.0, 0.8333, 0.3669], ["N", 1.0, 0.3333, 0.3669], ["H", 0.3333, 1.0, 0.345], ["H", 0.1667, 0.1667, 0.345], ["H", 0.3333, 0.5, 0.345], ["H", 0.5, 0.8333, 0.345], ["H", 0.6667, 0.6667, 0.345], ["H", 0.6667, 0.1667, 0.345], ["H", 0.8333, 0.5, 0.345], ["H", 0.0, 0.8333, 0.345], ["H", 1.0, 0.3333, 0.345], ["Ga", 0.004, 0.5022, 0.0004], ["Ga", 0.1648, 0.8356, 0.0013], ["Ga", 0.9976, 0.999, 0.0001], ["Ga", 0.1609, 0.3261, 0.9985], ["Ga", 0.3266, 0.662, 0.0026], ["Ga", 0.3358, 0.17, 0.001], ["Ga", 0.5009, 0.4973, 0.0001], ["Ga", 0.6617, 0.8284, 0.0018], ["Ga", 0.4951, 0.997, 0.0007], ["Ga", 0.6712, 0.3313, 0.9991], ["Ga", 0.8284, 0.6655, 0.0005], ["Ga", 0.8345, 0.1691, 0.9989], ["N", 0.1664, 0.6716, 0.0153], ["N", 0.3325, 0.0014, 0.0144], ["N", 0.1662, 0.1622, 0.0141], ["N", 0.3313, 0.4951, 0.0128], ["N", 0.4955, 0.8312, 0.0145], ["N", 0.5035, 0.3336, 0.0142], ["N", 0.6635, 0.6635, 0.0151], ["N", 0.8299, 0.9984, 0.0132], ["N", 0.6648, 0.1618, 0.0132], ["N", 0.8352, 0.5013, 0.0129], ["N", 0.9961, 0.8317, 0.014], ["N", 0.9992, 0.3336, 0.0143], ["Ga", 0.1662, 0.6674, 0.0567], ["Ga", 0.3333, 0.0004, 0.0562], ["Ga", 0.1667, 0.1662, 0.0558], ["Ga", 0.3329, 0.4982, 0.0555], ["Ga", 0.4995, 0.8336, 0.0564], ["Ga", 0.5008, 0.3335, 0.0559], ["Ga", 0.6663, 0.6659, 0.0565], ["Ga", 0.8332, 0.0005, 0.0556], ["Ga", 0.6669, 0.1662, 0.0555], ["Ga", 0.8337, 0.5002, 0.0554], ["Ga", 0.9993, 0.8333, 0.056], ["Ga", 0.0001, 0.3333, 0.0557], ["N", 0.0, 0.5, 0.0698], ["N", 0.1667, 0.8333, 0.0698], ["N", 0.0, 0.0, 0.0698], ["N", 0.1667, 0.3333, 0.0698], ["N", 0.3333, 0.6667, 0.0698], ["N", 0.3333, 0.1667, 0.0698], ["N", 0.5, 0.5, 0.0698], ["N", 0.6667, 0.8333, 0.0698], ["N", 0.5, 0.0, 0.0698], ["N", 0.6667, 0.3333, 0.0698], ["N", 0.8333, 0.6667, 0.0698], ["N", 0.8333, 0.1667, 0.0698], ["Ga", 0.0, 0.5, 0.1119], ["Ga", 0.1667, 0.8333, 0.1119], ["Ga", 0.0, 0.0, 0.1119], ["Ga", 0.1667, 0.3333, 0.1119], ["Ga", 0.3333, 0.6667, 0.1119], ["Ga", 0.3333, 0.1667, 0.1119], ["Ga", 0.5, 0.5, 0.1119], ["Ga", 0.6667, 0.8333, 0.1119], ["Ga", 0.5, 0.0, 0.1119], ["Ga", 0.6667, 0.3333, 0.1119], ["Ga", 0.8333, 0.6667, 0.1119], ["Ga", 0.8333, 0.1667, 0.1119], ["N", 0.1667, 0.6667, 0.1257], ["N", 0.3333, 1.0, 0.1257], ["N", 0.1667, 0.1667, 0.1257], ["N", 0.3333, 0.5, 0.1257], ["N", 0.5, 0.8333, 0.1257], ["N", 0.5, 0.3333, 0.1257], ["N", 0.6667, 0.6667, 0.1257], ["N", 0.8333, 1.0, 0.1257], ["N", 0.6667, 0.1667, 0.1257], ["N", 0.8333, 0.5, 0.1257], ["N", 0.0, 0.8333, 0.1257], ["N", 1.0, 0.3333, 0.1257], ["Ga", 0.1667, 0.6667, 0.1679], ["Ga", 0.3333, 1.0, 0.1679], ["Ga", 0.1667, 0.1667, 0.1679], ["Ga", 0.3333, 0.5, 0.1679], ["Ga", 0.5, 0.8333, 0.1679], ["Ga", 0.5, 0.3333, 0.1679], ["Ga", 0.6667, 0.6667, 0.1679], ["Ga", 0.8333, 1.0, 0.1679], ["Ga", 0.6667, 0.1667, 0.1679], ["Ga", 0.8333, 0.5, 0.1679], ["Ga", 0.0, 0.8333, 0.1679], ["Ga", 1.0, 0.3333, 0.1679], ["N", 0.0, 0.5, 0.1817], ["N", 0.1667, 0.8333, 0.1817], ["N", 0.0, 0.0, 0.1817], ["N", 0.1667, 0.3333, 0.1817], ["N", 0.3333, 0.6667, 0.1817], ["N", 0.3333, 0.1667, 0.1817], ["N", 0.5, 0.5, 0.1817], ["N", 0.6667, 0.8333, 0.1817], ["N", 0.5, 0.0, 0.1817], ["N", 0.6667, 0.3333, 0.1817], ["N", 0.8333, 0.6667, 0.1817], ["N", 0.8333, 0.1667, 0.1817], ["Ga", 0.0, 0.5, 0.2239], ["Ga", 0.1667, 0.8333, 0.2239], ["Ga", 0.0, 0.0, 0.2239], ["Ga", 0.1667, 0.3333, 0.2239], ["Ga", 0.3333, 0.6667, 0.2239], ["Ga", 0.3333, 0.1667, 0.2239], ["Ga", 0.5, 0.5, 0.2239], ["Ga", 0.6667, 0.8333, 0.2239], ["Ga", 0.5, 0.0, 0.2239], ["Ga", 0.6667, 0.3333, 0.2239], ["Ga", 0.8333, 0.6667, 0.2239], ["Ga", 0.8333, 0.1667, 0.2239], ["N", 0.1667, 0.6667, 0.2376], ["N", 0.3333, 1.0, 0.2376], ["N", 0.1667, 0.1667, 0.2376], ["N", 0.3333, 0.5, 0.2376], ["N", 0.5, 0.8333, 0.2376], ["N", 0.5, 0.3333, 0.2376], ["N", 0.6667, 0.6667, 0.2376], ["N", 0.8333, 1.0, 0.2376], ["N", 0.6667, 0.1667, 0.2376], ["N", 0.8333, 0.5, 0.2376], ["N", 0.0, 0.8333, 0.2376], ["N", 1.0, 0.3333, 0.2376], ["H", 0.3333, 1.0, 0.2596], ["H", 0.1667, 0.1667, 0.2596], ["H", 0.3333, 0.5, 0.2596], ["H", 0.5, 0.8333, 0.2596], ["H", 0.6667, 0.6667, 0.2596], ["H", 0.6667, 0.1667, 0.2596], ["H", 0.8333, 0.5, 0.2596], ["H", 0.0, 0.8333, 0.2596], ["H", 1.0, 0.3333, 0.2596], ["O", 0.8675, 0.3903, 0.6296], ["Al", 0.5474, 0.1142, 0.6733], ["Al", 0.1085, 0.0073, 0.8476], ["O", 0.3554, 0.9812, 0.7622], ["Al", 0.2216, 0.3038, 0.675], ["O", 0.0219, 0.445, 0.6779], ["O", 0.2751, 0.7917, 0.8976], ["O", 0.7273, 0.9613, 0.8124], ["B", 0.0021, 0.3603, 0.8122], ["O", 0.8897, 0.1203, 0.9116], ["O", 0.1308, 0.3724, 0.8143], ["O", 0.49, 0.4583, 0.8531], ["O", 0.848, 0.354, 0.9008], ["O", 0.5067, 0.6472, 0.8006], ["Al", 0.5767, 0.5887, 0.8255], ["B", 0.335, 0.8825, 0.7818], ["O", 0.1969, 0.8012, 0.7927], ["O", 0.5503, 0.4035, 0.6731], ["Al", 0.5238, 0.4869, 0.8912], ["B", 0.604, 0.7823, 0.8978], ["O", 0.2991, 0.5069, 0.6888], ["O", 0.9325, 0.3789, 0.8337], ["Al", 0.6121, 0.9275, 0.784], ["O", 0.6357, 0.1251, 0.9104], ["O", 0.7417, 0.7306, 0.8388], ["O", 0.012, 0.0164, 0.7376], ["B", 0.3174, 0.1821, 0.7189], ["B", 0.6465, 0.7125, 0.6541], ["Al", 0.3745, 0.3862, 0.7451], ["O", 0.3064, 0.6589, 0.9619], ["Al", 0.5042, 0.1343, 0.7528], ["O", 0.1591, 0.8786, 0.9617], ["O", 0.6251, 0.2877, 0.7743], ["O", 0.25, 0.1684, 0.8626], ["N", 0.7291, 0.2309, 0.6794], ["O", 0.1217, 0.1428, 0.9113], ["B", 0.171, 0.5593, 0.9492], ["Al", 0.9809, 0.641, 0.7449], ["Al", 0.5283, 0.6453, 0.7644], ["Al", 0.6534, 0.6632, 0.9446], ["O", 0.051, 0.1574, 0.6809], ["O", 0.459, 0.0045, 0.864], ["Al", 0.9887, 0.8366, 0.9459], ["O", 0.4431, 0.9482, 0.9608], ["Al", 0.5757, 0.9737, 0.8882], ["O", 0.6518, 0.2323, 0.8575], ["O", 0.0727, 0.5439, 0.7416], ["Al", 0.9999, 0.7053, 0.8818], ["O", 0.0588, 0.827, 0.7364], ["O", 0.2822, 0.0709, 0.7027], ["O", 0.4133, 0.5666, 0.7332], ["N", 0.1192, 0.9713, 0.8087], ["O", 0.4425, 0.1661, 0.8315], ["Al", 0.1859, 0.8884, 0.7028], ["N", 0.514, 0.7474, 0.6952], ["Al", 0.8062, 0.2082, 0.9259], ["Al", 0.3019, 0.2103, 0.9012], ["O", 0.8717, 0.1516, 0.6416], ["N", 0.0359, 0.8448, 0.6792], ["O", 0.0704, 0.3308, 0.8772], ["O", 0.3804, 0.1765, 0.961], ["O", 0.8289, 0.7874, 0.7232], ["O", 0.8216, 0.7057, 0.9612], ["Al", 0.3256, 0.0051, 0.9467], ["Al", 0.013, 0.1458, 0.9421], ["O", 0.7059, 0.5038, 0.6328], ["B", 0.1012, 0.8272, 0.8049], ["Al", 0.7699, 0.2597, 0.7671], ["Al", 0.8251, 0.626, 0.8318], ["O", 0.8564, 0.1753, 0.9598], ["O", 0.8501, 0.5745, 0.8653], ["O", 0.9818, 0.9655, 0.6417], ["O", 0.0837, 0.1656, 0.7883], ["Al", 0.6752, 0.4644, 0.7761], ["O", 0.6671, 0.8858, 0.8728], ["O", 0.8458, 0.574, 0.7678], ["O", 0.7125, 0.8561, 0.6459], ["O", 0.957, 0.0208, 0.8564], ["O", 0.5492, 0.4947, 0.7595], ["O", 0.1864, 0.95, 0.6368], ["O", 0.8093, 0.9968, 0.6992], ["B", 0.9652, 0.8809, 0.7331], ["Al", 0.9663, 0.4174, 0.8703], ["Al", 0.9497, 0.4442, 0.7121], ["O", 0.1733, 0.5049, 0.9241], ["B", 0.6577, 0.5168, 0.6594], ["O", 0.6341, 0.8227, 0.7539], ["N", 0.6229, 0.6657, 0.9056], ["Al", 0.0854, 0.4004, 0.7561], ["O", 0.051, 0.5296, 0.9627], ["B", 0.0702, 0.9182, 0.6535], ["O", 0.1438, 0.2848, 0.9613], ["B", 0.5217, 0.1393, 0.849], ["O", 0.9442, 0.3339, 0.7835], ["O", 0.2971, 0.6798, 0.6456], ["O", 0.4997, 0.965, 0.6507], ["O", 0.2356, 0.3893, 0.7675], ["N", 0.5263, 0.8314, 0.9125], ["Al", 0.665, 0.2881, 0.893], ["O", 0.1667, 0.3759, 0.6437], ["O", 0.9114, 0.586, 0.7085], ["O", 0.0249, 0.2899, 0.7271], ["O", 0.3041, 0.609, 0.8748], ["O", 0.3885, 0.2224, 0.7447], ["Al", 0.773, 0.9027, 0.8421], ["O", 0.6752, 0.3224, 0.9601], ["Al", 0.8713, 0.7066, 0.6927], ["O", 0.3413, 0.3913, 0.9014], ["O", 0.292, 0.8217, 0.6945], ["O", 0.3287, 0.272, 0.6502], ["Al", 0.5361, 0.3337, 0.946], ["O", 0.5997, 0.7727, 0.964], ["B", 0.2018, 0.321, 0.7963], ["O", 0.6482, 0.0814, 0.7657], ["O", 0.1298, 0.8761, 0.8642], ["Al", 0.1906, 0.5223, 0.6634], ["O", 0.6727, 0.5082, 0.8125], ["Al", 0.4661, 0.8039, 0.9478], ["O", 0.982, 0.9864, 0.9595], ["O", 0.4322, 0.8522, 0.7911], ["Al", 0.411, 0.8083, 0.6727], ["N", 0.5341, 0.3334, 0.9061], ["O", 0.4855, 0.1916, 0.6473], ["Al", 0.6818, 0.8398, 0.7165], ["Al", 0.9774, 0.1251, 0.7157], ["O", 0.9848, 0.7234, 0.8162], ["O", 0.5281, 0.6238, 0.6382], ["Al", 0.2913, 0.9379, 0.8816], ["O", 0.5517, 0.1372, 0.7138], ["Al", 0.8791, 0.021, 0.6625], ["O", 0.2948, 0.2922, 0.7103], ["N", 0.797, 0.3137, 0.7303], ["B", 0.4549, 0.2883, 0.6578], ["B", 0.7017, 0.2328, 0.7092], ["Al", 0.385, 0.2856, 0.8372], ["O", 0.0846, 0.6002, 0.8776], ["B", 0.1027, 0.0648, 0.7941], ["Al", 0.8815, 0.3016, 0.6586], ["N", 0.7171, 0.6561, 0.6706], ["O", 0.3159, 0.3169, 0.8075], ["B", 0.2298, 0.6683, 0.8834], ["O", 0.5421, 0.4906, 0.9605], ["B", 0.4127, 0.6116, 0.7054], ["Al", 0.2296, 0.454, 0.8945], ["O", 0.9851, 0.7805, 0.9124], ["O", 0.3127, 0.05, 0.9106], ["Al", 0.0109, 0.1518, 0.8843]]}, "definitions": "The barrier for holes is the channel's valence edge less the insulator's, and that for electrons is the insulator's conduction edge less the channel's. By our own rule, the glass's valence edge passes over one filled level for every 20 anions, which in oxides usually puts it 0.2 to 0.7 eV under the highest, and with nitrogen can put it further. Its conduction edge passes over up to as many empty levels that are spread over fewer than ten atoms.", "run_times": ["r²SCAN and HSE06 on the channel's crystal (4 atoms): 11 s on 16 vCPUs (Intel Xeon).", "melt, quench and vibrations of the glass with PET-MAD, 6 runs (129 atoms): 2,394 to 2,671 s each on 4 vCPUs (AMD EPYC).", "r²SCAN relaxation of the glass in the DFT code, 6 runs (129 atoms): 239 to 489 s each on 16 vCPUs (Intel Xeon).", "levels of the glass in the DFT code, once with HSE06 and twice with dielectric-dependent PBE0, 6 runs (129 atoms): 213 to 372 s each on 16 vCPUs (Intel Xeon).", "melt and quench of the insulator on the channel with PET-MAD, 10 runs (315 atoms): 773 to 2,703 s each on 16 vCPUs (AMD EPYC, Intel Xeon).", "r²SCAN relaxation of the stack in the DFT code, 10 runs (405 atoms): 386 to 675 s each on 16 vCPUs (AMD EPYC, Intel Xeon)."]}